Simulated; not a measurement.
{"formula": "C12H18AgN5O3S", "space_group": "Pmn2_1", "property": "band gap", "method": {"name": "HSE06, without phonons or spin–orbit coupling, but for the values that name the coupling", "program": "dft", "known_error": "In our tests on crystals other than halides to which it gave 4 to 6 eV, HSE06 missed 14 measured band gaps by 0.4 eV on average, nearly always too narrow, and 28 edges of absorption by as much, either way."}, "notes": ["Coordinates of k are in the reciprocal axes of the conventional cell."], "structure": {"cell": {"a": 6.57, "b": 13.083, "c": 8.268}, "sites": [["Ag", "2a", 0, 0.1117, 0.0111], ["C", "2a", 0, 0.3505, 0.5873], ["C", "2a", 0, 0.5426, 0.437], ["C", "2a", 0, 0.8528, 0.9512], ["C", "2a", 0, 0.8768, 0.543], ["C", "4b", 0.1838, 0.3978, 0.5469], ["C", "4b", 0.1804, 0.772, 0.7358], ["C", "4b", 0.1842, 0.4924, 0.4729], ["C", "4b", 0.1831, 0.955, 0.7605], ["O", "2a", 0, 0.1532, 0.5429], ["O", "4b", 0.1851, 0.2202, 0.7744], ["N", "2a", 0, 0.6378, 0.3726], ["N", "2a", 0, 0.7667, 0.8379], ["N", "2a", 0, 0.9522, 0.8634], ["N", "4b", 0.1865, 0.8698, 0.6431], ["H", "2a", 0, 0.8155, 0.4544], ["H", "2a", 0, 0.9507, 0.4822], ["H", "4b", 0.1358, 0.849, 0.0264], ["H", "4b", 0.1312, 0.672, 0.3382], ["H", "4b", 0.1792, 0.7087, 0.6499], ["H", "4b", 0.1872, 0.0272, 0.6947], ["H", "4b", 0.1732, 0.4709, 0.9416], ["H", "4b", 0.1733, 0.6401, 0.0721], ["H", "4b", 0.1842, 0.0524, 0.3389], ["H", "4b", 0.1838, 0.2316, 0.3116], ["S", "2a", 0, 0.2284, 0.6749]], "relaxed_in": "r²SCAN+rVV10", "starting_structure": "a measured one from the Crystallography Open Database"}, "values": {"band_gap_eV": 4.5, "gap_type": "indirect", "valence_top_at": "Γ", "conduction_bottom_at": "zone-boundary point k = (0.5, 0.5, 0.5)", "least_direct_gap_eV": 4.57, "least_direct_gap_at": "zone-boundary point k = (0.5, 0, 0.5)", "band_gap_with_spin_orbit_eV": 4.5}, "ground_state": {"method": "r²SCAN+rVV10", "program": "dft", "energy_above_hull_meV_per_atom": 224, "band_gap_eV": 3.68, "magnetic_order": "none"}, "notes_on_the_results": {"notes": ["Spin–orbit coupling doesn't change the gap in r²SCAN on this structure, and so is taken not to change HSE06's.", "The remaining notes are on the crystal's structure and ground state.", "Its volume ends 5% smaller than in the measured structure from which it began. The calculation leaves out thermal and zero-point expansion."]}, "run_times": {"this_property": ["HSE06 single point with band energies (80 atoms, 8 k-points, bands at 5 k-points): 46 s on 32 vCPUs (AMD EPYC).", "r²SCAN single point, 2 runs (80 atoms): 13 s (18 k-points) and 24 s (48 k-points) on 16 vCPUs (AMD EPYC).", "r²SCAN single point with band energies, 2 runs (80 atoms, 18 k-points): 28 s (bands at 19 k-points) and 40 s (bands at 37 k-points) on 16 vCPUs (AMD EPYC).", "r²SCAN+SOC single point with band energies (80 atoms, 18 k-points, with a search for the band edges over many further k-points): 3.9 min on 16 vCPUs (AMD EPYC).", "Together these used 1.9 vCPU-hours.", "Of these, the runs added for a study of the band edges with spin–orbit coupling (methods run: r²SCAN, r²SCAN+SOC) used 90 vCPU-minutes.", "A calculation may also rest on runs that weren't added for it."]}}